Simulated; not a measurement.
{"formula": "Ru2AsP3", "space_group": "Pm", "property": "elastic stiffness", "method": {"name": "r²SCAN, from the stresses under strains of about 1% with the atoms relaxed, at 0 K", "program": "dft", "known_error": "In our tests of r²SCAN on semiconductors and insulators without moments, the bulk modulus was typically 6% from the measured one (167 crystals), and the shear modulus 4%, mostly too high (57)."}, "notes": ["The constants are the independent ones, in Voigt's notation, with x along a and y in the plane of a and b.", "The first three moduli are a polycrystal's, as Hill's means of Reuss's and Voigt's bounds, and they give the sound speeds and the Debye temperature. The hydrostatic bulk modulus is a single crystal's, in the limit of zero pressure. The minimum conductivity is Cahill's estimate of what vibrations alone would carry in the same solid fully disordered, at high temperature, and isn't the crystal's.", "An elastically stable crystal can still have unstable vibrations."], "caution": "The crystal's structure or ground state is in some doubt; see the notes after the results.", "structure": {"cell": {"a": 5.197, "b": 2.923, "c": 5.98, "beta": 90.81}, "sites": [["Ru", "1a", 0, 0, 0], ["Ru", "1b", 0.4843, 0.5, 0.5135], ["As", "1a", 0.8341, 0, 0.3807], ["P", "1a", 0.1681, 0, 0.6423], ["P", "1b", 0.332, 0.5, 0.134], ["P", "1b", 0.6586, 0.5, 0.882]], "relaxed_in": "r²SCAN", "starting_structure": "a calculated one from the Open Quantum Materials Database"}, "values": {"bulk_modulus_GPa": 189, "shear_modulus_GPa": 142, "young_modulus_GPa": 341, "poisson_ratio": 0.2, "elastically_stable": true, "elastic_constants_GPa": {"C11": 389, "C12": 124, "C13": 115, "C22": 310, "C23": 44.5, "C33": 469, "C44": 95.6, "C55": 169, "C66": 181, "C15": -4.1, "C25": -2.0, "C35": -6.9, "C46": -1.2}, "density_g_per_cm3": 6.76, "hydrostatic_bulk_modulus_GPa": 186, "bulk_modulus_bounds_GPa": [186, 193], "shear_modulus_bounds_GPa": [136, 148], "universal_anisotropy_index": 0.45, "bulk_over_shear_modulus": 1.33, "young_moduli_along_x_y_z_GPa": [319, 271, 435], "linear_compressibilities_along_x_y_z_per_TPa": [1.32, 2.47, 1.58], "longitudinal_sound_speed_km_per_s": 7.49, "transverse_sound_speed_km_per_s": 4.59, "mean_sound_speed_km_per_s": 5.06, "debye_temperature_K": 609, "minimum_lattice_thermal_conductivity_W_per_m_K": 1.5}, "ground_state": {"method": "r²SCAN", "program": "dft", "energy_above_hull_meV_per_atom": 14, "magnetic_order": "none"}, "notes_on_the_results": {"notes": ["The remaining notes are on the crystal's structure and ground state.", "In r²SCAN, a gap as narrow as this crystal's is often half the real one, or less."]}, "run_times": {"this_property": ["r²SCAN relaxation in a fixed cell for the elastic constants, 8 runs (6 atoms, 560 k-points, 5 steps): 16 to 47 s each on 16 vCPUs (AMD EPYC), summing to 3.5 min."]}}